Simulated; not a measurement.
{"formula": "LiTl2MoF6", "space_group": "Fm-3m", "property": "electric field gradients and quadrupole couplings", "method": {"name": "r²SCAN+U (U = 2.7 eV on Mo)", "program": "dft", "known_error": "In our tests on 74 crystals, none a known magnet or with a U, 83 quadrupole couplings lay typically 10% from the measured ones, but small ones can be far off, and in four salts with nearly degenerate d orbitals Fe's Mössbauer splittings were mostly 1.6 to 3 times too large."}, "notes": ["The gradients are for atoms at rest. Vzz is the tensor's principal value of largest size.", "Spin–orbit coupling is left out, which can move the gradients at and beside Tl. In our tests it moved some heavy elements' by next to nothing, and Bi's in Bi₂Se₃ by over half.", "The gradients are those of the magnetic state, whose order, uneven filling of the orbitals or slight distortion can give a site a gradient or an asymmetry that the structure's symmetry forbids. Where it makes a site's atoms differ, the largest is given.", "The remaining notes are on the crystal's structure and ground state.", "The gap in r²SCAN+U may be too narrow, but a U on Mo or W can also open a gap in a crystal that is really a metal.", "r²SCAN+U can choose the wrong magnetic order, or give one to a crystal that really has none."], "caution": "The crystal's structure or ground state is in some doubt; see the notes after the results.", "structure": {"cell": {"a": 8.361}, "sites": [["Li", "4a", 0, 0, 0], ["Tl", "8c", 0.25, 0.25, 0.25], ["Mo", "4b", 0.5, 0.5, 0.5], ["F", "24e", 0.2518, 0, 0]], "relaxed_in": "r²SCAN+U (U = 2.7 eV on Mo)", "starting_structure": "a calculated one from the Alexandria database"}, "values": {"sites": {"Li": {"Vzz_1e21_V_per_m2": 0.0}, "Tl": {"Vzz_1e21_V_per_m2": 0.0}, "Mo": {"Vzz_1e21_V_per_m2": 0.0}, "F": {"Vzz_1e21_V_per_m2": 7.27, "asymmetry": 0.0, "Vzz_axis": "along ⟨100⟩ (along its bonds to Li and Mo)"}}}, "ground_state": {"method": "r²SCAN+U", "program": "dft", "energy_above_hull_meV_per_atom": 0, "magnetic_order": "ferromagnetic", "kind_of_order_is_decided_in_this_method": false}, "notes_on_the_results": {"notes": ["Among the atoms of F, Vzz lies along 3 different directions.", "By Löwdin's projections, F's p orbital along the axis of Vzz holds 1.83 electrons, and the two across it 1.91 each on average. These counts move charge from anions to cations, so they compare only between sites with like neighbours, and to about 0.03 electron. In our tests an imbalance of under 0.2 electron followed the gradient poorly.", "The remaining notes are on the crystal's structure and ground state.", "The magnetic order is undecided, since the lowest states are too close to rank with confidence.", "The gap depends on the order: in r²SCAN+U and on the same k-points, another state, with opposed spins and no net moment, has a gap that is 0.06 eV wider."]}, "run_times": {"this_property": ["r²SCAN+U single point with electric field gradients (10 atoms, 432 k-points, spin-polarised): 32 s on 4 vCPUs (Intel Xeon).", "r²SCAN+U single point (10 atoms, 432 k-points, spin-polarised): 23 s on 4 vCPUs (Intel Xeon).", "Together these used 3.7 vCPU-minutes."]}}